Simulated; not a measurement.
{"formula": "Ba2InNbO6", "space_group": "P4/mmm", "property": "band gap under pressure", "method": {"name": "r²SCAN, from cells of slightly less and more volume with the shape and atoms relaxed, at 0 K", "program": "dft", "known_error": "In our tests of r²SCAN on nine mostly stiff crystals without moments, the gap's dE/d ln V was on average 1.0 eV from the measured one and its dE/dP 7 meV per GPa, though a soft crystal's error per GPa can be many times that."}, "notes": ["The remaining notes are on the crystal's structure and ground state.", "The gap of an oxide of Zn, Cd, In or tetravalent Sn in r²SCAN is often half the real one."], "caution": "Some of these results are doubtful; see the notes after them.", "structure": {"cell": {"a": 4.141, "c": 8.43}, "sites": [["Ba", "2g", 0, 0, 0.2321], ["In", "1c", 0.5, 0.5, 0], ["Nb", "1d", 0.5, 0.5, 0.5], ["O", "2e", 0, 0.5, 0.5], ["O", "2f", 0, 0.5, 0], ["O", "2h", 0.5, 0.5, 0.2712]], "relaxed_in": "r²SCAN", "starting_structure": "a calculated one from the Alexandria database"}, "values": {"gap_slope_with_pressure_meV_per_GPa": -35.4, "gap_slope_with_log_volume_eV": 5.25, "least_direct_gap_slope_with_log_volume_eV": 0.8, "hydrostatic_bulk_modulus_GPa": 148}, "ground_state": {"method": "r²SCAN", "program": "dft", "energy_above_hull_meV_per_atom": 64, "band_gap_eV": 0.45, "magnetic_order": "none"}, "notes_on_the_results": {"notes": ["With 2% less and more volume (steps of 0.02 in ln V), and the shape and atoms relaxed, the pressure changes by +3.11 and −2.81 GPa, which is a bulk modulus of 148 GPa. Each 1% of volume changes a by 0.28% and c by 0.43%.", "The r²SCAN gap changes by −107 meV when squeezed and by +103 meV when stretched, so dE/d ln V is 5.25 eV and dE/dP is −35.4 meV per GPa.", "The least direct gap changes by −17 meV when squeezed and by +15 meV when stretched, so its dE/d ln V is 0.80 eV and its dE/dP is −5.4 meV per GPa.", "A slope of under 1 eV in the volume is within the method's error, so even its sign is unsure.", "The remaining notes are on the crystal's structure and ground state.", "The crystal lies 64 meV per atom above another structure of this formula, one from the Materials Project in space group Fm-3m."]}, "run_times": {"this_property": ["r²SCAN relaxation in a fixed cell, 5 runs (10 atoms, 294 k-points): from 7 s (1 step) to 11 s (3 steps) on 16 vCPUs (AMD EPYC), summing to 43 s.", "r²SCAN single point with band energies, 3 runs (10 atoms): from 7 s (144 k-points, bands at 25 k-points) to 9 s (144 k-points, bands at 24 k-points) on 4 vCPUs (AMD EPYC), summing to 25 s.", "Together these used 13 vCPU-minutes."]}}